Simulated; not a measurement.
{"formula": "CdAs2", "space_group": "I4_122", "property": "Raman spectrum", "method": {"name": "harmonic modes at Γ, from force constants by displacements in r²SCAN+rVV10, and Born charges and Raman tensors by perturbation theory in r²SCAN, with Placzek's formula for a powder's areas at 532 nm and 300 K, off resonance", "program": "The DFT code, with our own scripts for the modes, their symmetries and their areas", "known_error": "In our tests on 40 insulators, half of 110 measured Raman lines were met within 1.4%, and nine in ten within 7%."}, "notes": ["Strongest means of largest area. Widths aren't calculated, and a narrow line may stand taller.", "Polar modes are given at their transverse frequencies, with only the Raman area that is scattered near those. Their longitudinal and oblique waves scatter at other frequencies, and are left out of the lines, the total and the shares.", "Stability away from Γ wasn't calculated."], "caution": "Some of these results are doubtful; see the notes after them.", "values": {"lines_allowed_by_symmetry": 9, "strongest_line_cm-1": null, "strongest_line_percent_of_area": null, "strongest_line_efficiency_1e-9_per_cm_per_sr": null, "total_efficiency_1e-9_per_cm_per_sr": null, "lines": [{"frequency_cm-1": 50, "symmetry": "E", "area_percent_of_strongest": null, "kinetic_energy_and_motion": "Cd 66%, As 34%"}, {"frequency_cm-1": 112, "symmetry": "B1", "area_percent_of_strongest": null, "kinetic_energy_and_motion": "Cd 73%, As 27%"}, {"frequency_cm-1": 119, "symmetry": "E", "area_percent_of_strongest": null, "kinetic_energy_and_motion": "Cd 79%, As 21%"}, {"frequency_cm-1": 140, "symmetry": "B1", "area_percent_of_strongest": null, "kinetic_energy_and_motion": "As 73%, Cd 27%"}, {"frequency_cm-1": 189, "symmetry": "B2", "area_percent_of_strongest": null, "kinetic_energy_and_motion": "As 100%"}, {"frequency_cm-1": 198, "symmetry": "E", "area_percent_of_strongest": null, "kinetic_energy_and_motion": "As 89%"}, {"frequency_cm-1": 224, "symmetry": "A1", "area_percent_of_strongest": null, "kinetic_energy_and_motion": "As 100%; stretches As–As"}, {"frequency_cm-1": 246, "symmetry": "E", "area_percent_of_strongest": null, "kinetic_energy_and_motion": "As 98%; stretches As–As"}, {"frequency_cm-1": 258, "symmetry": "B2", "area_percent_of_strongest": null, "kinetic_energy_and_motion": "As 100%; stretches As–As"}], "optical_modes_by_where_symmetry_allows_them": {"Raman": "A1 + 2B1 + 2B2", "infrared": "2A2", "Raman and infrared": "4E"}, "mean_electronic_permittivity": 12.46}, "measured": ["Measured: electronic permittivity 10 (high-frequency reflectivity)."], "structure": {"cell": {"a": 7.98, "c": 4.693}, "sites": [["Cd", "4a", 0, 0, 0], ["As", "8f", 0.4397, 0.25, 0.125]], "relaxed_in": "r²SCAN+rVV10", "starting_structure": "a calculated one from the Materials Project"}, "ground_state": {"method": "r²SCAN+rVV10", "program": "dft", "energy_above_hull_meV_per_atom": 0, "magnetic_order": "none"}, "notes_on_the_results": {"notes": ["The program's own bound on the numerical error of the Raman tensors, in r²SCAN, stayed over a quarter of their largest entry on the meshes that were tried. That happens where the bands are light and the gap is narrow, and here the gap on the k-mesh is about 0.7 eV. So the lines' areas are unsettled, and nothing that rests on them counts as a value.", "By the unsettled areas, the line of largest area, at 224 cm⁻¹ and of symmetry A1, has an efficiency of 11249 × 10⁻⁹ per cm and steradian, and 47% of the area of all the transverse lines. Together, they have 24099 in the same unit.", "The Raman tensors hadn't settled with the k-points and the real-space grids. The DFT code bounds their error by 28% of the largest entry, and a strength goes as their square.", "With a least direct gap of only 1.13 eV in r²SCAN+rVV10, the Raman strengths are rough, and in our test a gap of 1.2 eV gave ZnO the wrong strongest line. They grow fast as a gap narrows, so any error in the gap shows in them, and a laser of 2.33 eV that is near the real gap, or above it, gives other strengths, by resonance.", "The remaining notes are on the crystal's structure and ground state.", "At its size, the gap in r²SCAN+rVV10 is typically 20 to 40% too narrow, by our tests, and can be under half the real one."]}, "run_times": {"this_property": ["r²SCAN+rVV10 finite-difference Γ-point phonons with their ground state (6 atoms, 160 k-points): 72 s on 16 vCPUs (AMD EPYC).", "r²SCAN DFPT permittivity and Born charges with their ground state (6 atoms, 160 k-points, 1,440-point k-mesh for the field's response in a reduced basis): 8.9 min on 4 vCPUs (AMD EPYC).", "r²SCAN DFPT Raman tensors and χ⁽²⁾ with their ground state, 2 runs (6 atoms, 1,440-point k-mesh for the field's response in a reduced basis): 99 min (7×7×7 k-mesh) and 1.8 h (5×5×5 k-mesh) on 16 vCPUs (AMD EPYC).", "Together these used 56 vCPU-hours."]}}